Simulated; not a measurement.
{"formula": "Bi2MoO6", "space_group": "I-42m", "property": "Bader charges", "method": {"name": "r²SCAN, with Bader's analysis of the density", "program": "our DFT code", "known_error": "In our tests on over 100 crystals, our DFT code's and VASP's mean charges of an element differed by 0.01 e in the median, and by about 0.3 e at most, in perchlorates, where our DFT code's match a calculation with all the electrons."}, "notes": ["Sites are numbered by element in the order of the structure's list, and are given only where an element's atoms differ by 0.05 e or more.", "A Bader charge is not an oxidation state: in a salt it's usually smaller, and in an alloy it also counts how the atoms share the space.", "Our own script averages the atoms' charges, and gives any maximum of the density on a bond between two like atoms of a non-metal or metalloid to those atoms.", "The values leave out spin–orbit coupling.", "The remaining notes are on the crystal's structure and ground state.", "With spin–orbit coupling a gap in r²SCAN is usually too narrow, so it needn't be nearer the real one than the gap without."], "caution": "The crystal's structure or ground state is in some doubt; see the notes after the results.", "structure": {"cell": {"a": 4.207, "c": 15.902}, "sites": [["Bi", "4e", 0, 0, 0.3195], ["Mo", "2a", 0, 0, 0], ["O", "4d", 0, 0.5, 0.25], ["O", "8i", 0.2349, 0.2349, 0.0677]], "relaxed_in": "r²SCAN", "starting_structure": "a calculated one from the Alexandria database"}, "values": {"mean_charges_e": {"Bi": 2.03, "Mo": 2.72, "O": -1.13}, "charges_of_unlike_sites_e": {"O1": -1.26, "O2": -1.06}, "mean_basin_volumes_Å3": {"Bi": 18.9, "Mo": 10.8, "O": 15.4}}, "ground_state": {"method": "r²SCAN", "program": "our DFT code", "energy_above_hull_meV_per_atom": 116, "magnetic_order": "none"}, "notes_on_the_results": {"notes": ["The remaining notes are on the crystal's structure and ground state.", "The crystal lies 116 meV per atom above another structure of this formula, a measured one (COD 9011351) in space group Pca2_1.", "Without spin–orbit coupling, a wide gap in r²SCAN of an oxide of Bi is typically within about 10% of the measured edge of absorption."]}, "run_times": {"this_property": ["Our DFT code, r²SCAN single point with Bader charges (9 atoms, 400 k-points): 15 s on 4 vCPUs (Intel Xeon)."]}}